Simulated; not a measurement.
{"formula": "Y5RhAu4", "space_group": "P4/mmm", "property": "relaxed structure and formation energy", "method": {"name": "r²SCAN", "program": "our DFT code", "known_error": "On alloys and other crystals with few anions or none in our tests, it missed measured formation enthalpies by 0.05 eV per atom and volumes by 1.5% on average. Its competing phases and elements may have used any of our builds. Put on one zero, their energies agreed within 0.13 meV per atom in nine of ten, but about one magnetic run in fifty ended in another state."}, "notes": ["A learned potential took the relaxation's first steps, and DFT finished it. No distortion of lower symmetry was looked for, except any that an order of spins or orbitals brings, so the crystal may be unstable against one.", "The values with spin–orbit coupling rest on a further run, with no atom moved. All the others leave it out. In our tests on six compounds, our DFT code and VASP differed by 0.01 eV per atom on average in the coupling's effect on the formation energy.", "The hull is built from a list of measured and predicted phases of these elements, in the same method. Most of those were relaxed by a learned potential and then loosely by DFT, which in a few left the potential's cell as it was.", "In our tests the cohesive energies of 22 transition metals missed by 0.4 eV per atom on average, and a compound carries its elements' errors in proportion.", "The states at the Fermi level are averaged over about 0.1 eV.", "A label such as Y1 counts that element's sites, in the structure's order.", "The formation energy is relative to hcp Y (ferromagnetic in r²SCAN, unlike the real metal; the moments lower that metal by about 40 meV per Y atom), fcc Rh and fcc Au.", "Our list of phases has no other structure of this formula, so none was compared."], "structure": {"cell": {"a": 3.54, "c": 17.884}, "sites": [["Y", "1a", 0, 0, 0], ["Y", "2g", 0, 0, 0.2038], ["Y", "2g", 0, 0, 0.4073], ["Rh", "1d", 0.5, 0.5, 0.5], ["Au", "2h", 0.5, 0.5, 0.1009], ["Au", "2h", 0.5, 0.5, 0.3058]], "relaxed_in": "r²SCAN", "before_relaxation": {"source": "a calculated one from the Alexandria database", "space_group": "P4/mmm", "cell": {"a": 3.571, "c": 17.902}, "sites": [["Y", "1a", 0, 0, 0], ["Y", "2g", 0, 0, 0.2047], ["Y", "2g", 0, 0, 0.4078], ["Rh", "1d", 0.5, 0.5, 0.5], ["Au", "2h", 0.5, 0.5, 0.1012], ["Au", "2h", 0.5, 0.5, 0.3055]]}}, "values": {"formation_energy_eV_per_atom": -0.901, "energy_above_hull_meV_per_atom": 39, "cohesive_energy_eV_per_atom": 4.87, "band_gap_eV": 0.0, "states_at_fermi_level_per_eV_per_atom": 0.53, "unenhanced_sommerfeld_coefficient_mJ_per_K2_per_mol_of_atoms": 1.24, "density_g_per_cm3": 9.89, "volume_Å3_per_atom": 22.41, "magnetic_order": "none", "formation_energy_with_spin_orbit_eV_per_atom": -0.922, "band_gap_with_spin_orbit_eV": 0.0, "states_at_fermi_level_with_spin_orbit_per_eV_per_atom": 0.51, "dimensions_of_bonding": 3, "is_polar": false, "nearest_neighbours_Å": {"Y–Rh": 3.0, "Y–Au": 3.09}, "neighbours": {"Y1": "8 Au at 3.09 Å and 6 Y (4 at 3.54 and 2 at 3.64 Å)", "Y2": "8 Au (4 at 3.10 and 4 at 3.11 Å) and 6 Y (4 at 3.54 and 2 at 3.64 Å)", "Y3": "4 Rh at 3.00 Å, 4 Au at 3.09 Å and 6 Y (1 at 3.32, 4 at 3.54 and 1 at 3.64 Å)", "Rh": "8 Y at 3.00 Å and 2 Au at 3.47 Å", "Au1": "8 Y (4 at 3.09 and 4 at 3.11 Å) and 6 Au (4 at 3.54, 1 at 3.61 and 1 at 3.66 Å)", "Au2": "8 Y (4 at 3.09 and 4 at 3.10 Å), 1 Rh at 3.47 Å and 4 Au at 3.54 Å"}, "shortest_distances_of_other_pairs_Å": {"Rh–Rh": 3.54}, "lowest_mixture_of_other_formulas": [{"formula": "YAu", "space_group": "Cmcm", "share_of_atoms": 0.8, "formation_energy_eV_per_atom": -0.957, "structure_is_from": "the Materials Project"}, {"formula": "YRh", "space_group": "Pm-3m", "share_of_atoms": 0.2, "formation_energy_eV_per_atom": -0.874, "structure_is_from": "the Materials Project"}], "energy_above_that_mixture_meV_per_atom": 39}, "notes_on_the_results": {"notes": ["No lower state came from starting with parallel spins."]}, "run_times": {"relaxation_and_ground_state": ["The learned potential PET-MAD, first guess at the structure, which DFT may not use (10 atoms): 8 s on 4 vCPUs (Intel Xeon).", "Our DFT code, r²SCAN single point, 5 runs (10 atoms): from 9 s (144 k-points, light settings) to 22 s (392 k-points) on 4 vCPUs (AMD EPYC), summing to 86 s.", "Our DFT code, r²SCAN relaxation, 2 runs (10 atoms): 13 s (256 k-points, 5 steps) and 15 s (392 k-points, 4 steps) on 16 vCPUs (AMD EPYC).", "Our DFT code, r²SCAN single point with band energies (10 atoms, 256 k-points, bands at 124 k-points): 13 s on 16 vCPUs (AMD EPYC).", "Our DFT code, r²SCAN single point with density of states (10 atoms, 98 k-points, 784-point k-mesh for the density of states): 25 s on 4 vCPUs (AMD EPYC).", "Our DFT code, r²SCAN+SOC single point with density of states (10 atoms, 98 k-points, 784-point k-mesh for the density of states): 32 s on 16 vCPUs (Intel Xeon).", "Together these used 27 vCPU-minutes."]}}